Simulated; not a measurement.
{"formula": "La5RhIn2", "space_group": "Pbam", "property": "electric field gradients and quadrupole couplings", "method": {"name": "r²SCAN", "program": "dft", "known_error": "In our tests on 74 crystals, 83 quadrupole couplings of various elements lay typically 10% from the measured ones, and within 25% four times in five, though small ones can be far off."}, "notes": ["The gradients are for atoms at rest. Vzz is the tensor's principal value of largest size. A coupling is the size of eQVzz/h, for the isotope's tabulated quadrupole moment Q (Stone, IAEA, INDC(NDS)-0833, 2021). A site's number counts its element's sites in the structure's order.", "Spin–orbit coupling is left out, which can move the gradients at and beside In. In our tests it moved some heavy elements' by next to nothing, and Bi's in Bi₂Se₃ by over half.", "At La1, La2, La3 and Rh, a coarser mesh of k-points may change the gradient by up to a quarter, or by 0.04 × 10²¹ V/m² where it is small."], "structure": {"cell": {"a": 8.217, "b": 12.659, "c": 4.96}, "sites": [["La", "2a", 0, 0, 0], ["La", "4g", 0.1301, 0.3016, 0], ["La", "4h", 0.1869, 0.5719, 0.5], ["Rh", "2c", 0, 0.5, 0], ["In", "4h", 0.0808, 0.8321, 0.5]], "relaxed_in": "r²SCAN", "starting_structure": "a calculated one from the Alexandria database"}, "values": {"sites": {"La1": {"Vzz_1e21_V_per_m2": 19.6, "asymmetry": 0.05, "isotope": "139La", "quadrupole_coupling_size_MHz": 97.4, "highest_NQR_line_MHz": 20.9}, "La2": {"Vzz_1e21_V_per_m2": 14.3, "asymmetry": 0.18, "isotope": "139La", "quadrupole_coupling_size_MHz": 71.3, "highest_NQR_line_MHz": 15.2}, "La3": {"Vzz_1e21_V_per_m2": 6.53, "asymmetry": 0.48, "isotope": "139La", "quadrupole_coupling_size_MHz": 32.5, "highest_NQR_line_MHz": 6.81}, "Rh": {"Vzz_1e21_V_per_m2": 19.4, "asymmetry": 0.31}, "In": {"Vzz_1e21_V_per_m2": 4.78, "asymmetry": 0.78, "Vzz_axis": "at 87° to its shortest bond (to La)", "isotope": "115In", "quadrupole_coupling_size_MHz": 89.2, "highest_NQR_line_MHz": 14.1}}}, "ground_state": {"method": "r²SCAN", "program": "dft", "energy_above_hull_meV_per_atom": 9, "magnetic_order": "none"}, "notes_on_the_results": {"notes": ["By Löwdin's projections, In's p orbital along the axis of Vzz holds 0.81 electrons, and the two across it 0.83 each on average. These counts move charge from anions to cations, so they compare only between sites with like neighbours, and to about 0.03 electron. In our tests an imbalance of under 0.2 electron followed the gradient poorly."]}, "run_times": {"this_property": ["r²SCAN single point with electric field gradients, 2 runs (16 atoms): 20 s (180 k-points) and 29 s (360 k-points) on 16 vCPUs (AMD EPYC).", "r²SCAN single point (16 atoms, 180 k-points): 29 s on 16 vCPUs (AMD EPYC).", "Together these used 21 vCPU-minutes."]}}